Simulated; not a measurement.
{"formula": "SrCaP2", "space_group": "P-62m", "property": "point defect", "of": {"defect": "C on P's site", "site": ["P", "4h", "1/3", "2/3", 0.3093]}, "method": {"name": "HSE06 supercell at one k-point, with the atoms held where r²SCAN+rVV10 left them after a search in PBEsol, and corrected for its size", "program": "VASP 6.6.1, with our DFT code for the band gap and the permittivities, and pydefect 0.10.1 for the correction"}, "notes": ["Charges from +3 to −1 were calculated, in a supercell of 48 atoms whose images lie 9.8 Å apart. There, at one mean-value k-point, away from Γ, VASP relaxed 16 defect structures with PBEsol, and then, with r²SCAN+rVV10, the best at each charge that the defect held. A relaxation stops, often at its first step in the second functional, once it is predicted to gain under 4 meV more in the first or 8 meV in the second, and that gain is counted. One that runs out of steps may have up to 50 meV left. The size correction (after Kumagai and Oba) uses a static permittivity of 9.7 to 14.4 by axis. Of two sites it is on the one that is lowest at a charge of −1, by 0.15 eV in PBEsol. Its other charges were started only there, and on another site its levels may differ.", "Each charge's spin was chosen at a k-point that splits degenerate levels, and in PBEsol unless another came close there, so a higher one may be the true one. Only the nearest neighbours are listed, so longer bonds may be left out."], "caution": "Some of these results are doubtful; see the notes after them.", "structure": {"cell": {"a": 7.794, "c": 5.924}, "sites": [["Sr", "3f", 0.3618, 0, 0], ["Ca", "3g", 0.6927, 0, 0.5], ["P", "2e", 0, 0, 0.194], ["P", "4h", "1/3", "2/3", 0.3093]], "relaxed_in": "r²SCAN+rVV10", "starting_structure": "a calculated one, made by putting other elements into a structure from the Materials Project or the Crystallography Open Database and relaxing it with the learned potential PET-OMat"}, "values": {"host_band_gap_eV": 1.14, "stable_charges": [1, 0, -1], "transition_levels": [{"charges": "+1/0", "above_valence_band_eV": 0.52, "below_conduction_band_eV": 0.61}, {"charges": "0/-1", "above_valence_band_eV": 1.0, "below_conduction_band_eV": 0.13}]}, "ground_state": {"method": "r²SCAN+rVV10", "program": "our DFT code", "energy_above_hull_meV_per_atom": 0, "magnetic_order": "none"}, "notes_on_the_results": {"notes": ["VASP then ran HSE06 on three of the defect's structures and on the perfect cell, with the atoms held. Those are the states that were stable in r²SCAN or might become so, and the hybrid hasn't tested any other charge. The valence-band top is the perfect cell's highest level, moved by r²SCAN's step from its k-point to the true top, and the gap of 1.1 eV is HSE06's by our DFT code.", "As the Fermi level rises through the gap, the defect's charge goes from +1 to 0, then −1. (+1/0) lies 0.52 eV above the valence-band top and 0.61 eV below the conduction-band bottom. (0/−1) lies 1.00 eV above the valence-band top and 0.13 eV below the conduction-band bottom.", "Counting from the valence-band top, the study from r²SCAN+rVV10's energies, in the same gap, has (+1/0) at 0.50 eV; (0/−1) at 0.97 eV.", "At a charge of −1, it has 1 P at 1.94 Å, where P had 1 P at 2.26 Å. At a charge of 0, with one unpaired electron and 59% of the atoms' spin on one C, it has 1 P at 1.84 Å, where P had 1 P at 2.26 Å. At a charge of +1, with two unpaired electrons and 57% of the atoms' spin on one C, it has 1 P at 1.76 Å, where P had 1 P at 2.26 Å.", "Not every starting structure settled in the search for a distortion that traps a hole at a charge of −1, so a lower state at a charge of 0 may have been missed.", "In the study in r²SCAN, the last electron at a charge of −1 is bound hardly more deeply, if at all, than one that traps itself in the perfect crystal, which gains at least 0.39 eV with its self-interaction avoided. So it may belong or pass to the host, and that charge may not be stable.", "The remaining notes are on the crystal's structure and ground state.", "At its size, the gap in r²SCAN+rVV10 is typically 20 to 40% too narrow, by our tests, and can be under half the real one."], "on_the_method": {"known_error": "Only two deep acceptors' levels were checked, which were 0.06 and 0.13 eV deeper than measured."}}, "run_times": {"this_property": ["Our DFT code, r²SCAN single point, 2 runs (12 atoms): 8 s (36 k-points) and 18 s (175 k-points) on 4 vCPUs (AMD EPYC).", "Our DFT code, r²SCAN single point with band energies (12 atoms, 96 k-points, bands at 65 k-points): 12 s on 16 vCPUs (AMD EPYC).", "Our DFT code, r²SCAN single point with band energies, 2 runs (12 atoms, 96 k-points): 12 s (bands at 6 k-points) and 19 s (bands at 22 k-points) on 4 vCPUs (AMD EPYC).", "Our DFT code, HSE06 single point with band energies (12 atoms, 80 k-points, bands at 6 k-points): 1.9 min on 16 vCPUs (Intel Xeon).", "Our DFT code, r²SCAN single point with band energies (12 atoms, 80 k-points, bands at 4 k-points): 12 s on 4 vCPUs (Intel Xeon).", "Our DFT code, r²SCAN DFPT Γ-point phonons, permittivity and Born charges with their ground state (12 atoms, 96 k-points, further k-points of its own for the field's response): 1.7 min on 16 vCPUs (Intel Xeon).", "pydefect, finite-size charge corrections, 38 runs: 2 s each on 4 vCPUs (AMD EPYC), summing to 76 s.", "Its runs, timed or not, include those on the perfect crystal, and the semilocal search for the defect's structures."]}}